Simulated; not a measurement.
{"what": "Modifying a surface, as before an etch: added H, on bare Al(111)", "coverage": "12 H atoms in the cell, which is 14.5 per nm², or 1 for each (1×1) cell of the unreconstructed face", "series": "The coverage changes, through 1, 3, 4, 6, 9, 12, 18 and 24 in the cell.", "method": "Plane-wave PAW DFT in our DFT code, with a smooth cutoff centred on 570 eV, a shifted 4×4 mesh, a dipole correction, and Gaussian smearing of 0.2 eV, extrapolated to zero. Slabs and gases were relaxed in r²SCAN+rVV10. RPBE and rev-vdW-DF2 are single points on the r²SCAN+rVV10 structures and lattice, and of those only rev-vdW-DF2 has dispersion. The cell keeps the untreated lattice, so a modified layer can be strained. Energies have no zero-point, thermal or spin–orbit terms, and none is a barrier. Each slab's energy had a search for lower electronic states, spin-polarised ones included. Each gas is the lowest of a few shapes, in each functional's own lowest spin, which needn't be the measured ground state.", "starting_surface": "Al₆₀, over 82.7 Å². The slab was cut from the bulk crystal, with 5 atomic layers. The lowest 2 are held at the bulk's places.", "search": "Basin hopping with short anneals, on the learned potentials PET-MAD-XS and PET-MAD-S (1.6), which have no spin, tried 22,044 structures, with the added atoms on the surface, in its bonds and beneath it. From the lowest, 200 more were tried on another learned potential. The lowest structures at a lower coverage (repeated at other sites) and with other added elements were also tried here, first on a learned potential. The surface's own atoms could move, but none was added or lost. A structure didn't count if a molecule had come off (but for a hydride that hydrogen bonds hold), if two like added atoms had bonded, if one lay among the held atoms, or if it stood over 6 Å above the starting top. DFT calculated 21 of them and relaxed 12, with PET-MAD-S choosing the optimiser's steps. DFT ranked them without spin, apart from the few that had a search for lower states. The lowest in this cell needn't be the real surface's form, nor one that it can reach.", "known_errors": "This kind's check against measurements passed for structures, and missed for energies and levels. In r²SCAN+rVV10, 25 bond lengths of adatoms on metals, Si and Ge were off by a mean 1.3% (0.03 Å), and the commonest site was right in all 30 layers, though for I on Ni(100) the lowest structure was a rebuilt one, and not the measured overlayer. It overbound H, O, Cl and I on metals by a mean 12% of the bond to the free atom (0.41 eV in 14 cases, against a mark of 8%), and by 28% in the four with a halogen. On those 14, rev-vdW-DF2 erred by 12% and RPBE by 5%. They take the lowest calculated coverage, which can be below the measured one. In r²SCAN+rVV10, eight changes of a work function, ionisation energy or electron affinity were off by a mean 38% (0.51 eV, against a mark of 25%), and 11 of 12 measured signs were right. The largest error was 87% (2.6 eV), for O on diamond, where the search found a rebuilt layer that the real surface needn't have. Against nine measured enthalpies of reactions among main-group gases, the bare electronic energies were off by a mean 2% (0.16 eV) in r²SCAN+rVV10, 8% in RPBE, 5% in rev-vdW-DF2 and 2% in HSE06. Against four of tungsten's fluorides, which also lack spin–orbit coupling, r²SCAN+rVV10 overbound by a mean 7% (0.9 eV). Removal energies haven't been checked against measurements, and aren't etch rates. They can jump by several eV between coverages, with how well the hole heals. Of about 1,600 whose remaining atoms another calculation also reached, a fifth were over 10% lower with the rest in its lowest known form. RPBE's removal energies can be far below the others'. In one test each on Si, TiN and HfO₂, relaxing the slabs in RPBE at its own volume raised them by 1, 5 and 19% (up to 0.65 eV), which closed under a fifth of that difference. A second search, twice as hard and from another seed, ended over 0.05 eV a cell above or below the first in 3 of 78 plain overlayers, and in 33 of 76 rebuilt layers. Those 33 differed by a median 3% of the mean reaction energy (0.04 eV), and four by over 10%. On the same structures and one k-point, VASP differed from our DFT code by a mean 0.7% in both 173 reaction energies (0.01 eV) and 100 removal energies (0.03 eV). Lower structures can still have been missed. A rebuilt layer's shift of levels depends on the structure that its search ended in, which all the methods share. In 76 such layers a second search moved it by a mean 22% (0.24 eV) in r²SCAN+rVV10, and by up to 2 eV, with a change of sign. It moved 78 plain overlayers' shifts by a mean 4%, and seven of those by 0.05 to 0.5 eV.", "lowest_structure_in_r²SCAN+rVV10": "Back bonds broken in the cell: 15. Added atoms that lie beneath a neighbour: 6. Atoms other than H, N, O, S and halogens that lie over 1.2 Å from the starting places that they best match: 2 Al (up to 5.0 Å; 2 lifted by over 1.5 Å, and at most 2.6).", "reaction_energies_eV (negative is downhill)": [{"reaction": "1/2 H₂(g) → H(surface)", "mean_from_the_starting_surface": {"r²SCAN+rVV10": 0.07, "RPBE": 0.19, "rev-vdW-DF2": 0.07}, "methods_on_its_sign": "they agree", "mean_from_9_to_12_in_the_cell": {"r²SCAN+rVV10": 0.06, "RPBE": 0.14, "rev-vdW-DF2": 0.01}}, {"reaction": "H(g) → H(surface)", "mean_from_the_starting_surface": {"r²SCAN+rVV10": -2.26, "RPBE": -2.09, "rev-vdW-DF2": -2.36}, "methods_on_its_sign": "they agree"}], "taking_off_an_atom": {"about": "The energy to take one atom of the surface into the gas, alone or with ligands from within 5 Å. PET-MAD-S ranked up to 12 unlike atoms that have enough within that reach, mostly with only their own and the nearest others, and DFT relaxed what the easiest of those left behind. That had no further search, so each value is an upper bound on its reaction's energy in this cell. A lone atom was taken from a modified site. Bonds and moves are net changes, since a like atom can drop into the hole. Only these products were tried.", "from_this_surface": [{"leaves_as": "AlH(g)", "its_unpaired_electrons_in_r²SCAN+rVV10": 0, "energy_eV": {"r²SCAN+rVV10": 3.42, "RPBE": 2.86, "rev-vdW-DF2": 3.06}, "methods_on_the_sign": "they agree", "bonds_cut": {"Al–H": 3}, "net_bonds_gained_by_the_rest": {"Al–H": 3}, "its_ligands": "It had 1 of its 1 ligand already.", "atoms_tried": 12, "largest_move_of_the_rest_Å": 1.79}, {"leaves_as": "AlH₃(g)", "its_unpaired_electrons_in_r²SCAN+rVV10": 0, "energy_eV": {"r²SCAN+rVV10": 1.42, "RPBE": 0.85, "rev-vdW-DF2": 1.32}, "methods_on_the_sign": "they agree", "bonds_cut": {"Al–H": 3}, "net_bonds_gained_by_the_rest": {"Al–H": 1}, "its_ligands": "It had 3 of its 3 ligands already.", "atoms_tried": 12, "largest_move_of_the_rest_Å": 1.71}], "from_the_starting_surface": [{"leaves_as": "Al(g)", "its_unpaired_electrons_in_r²SCAN+rVV10": 1, "energy_eV": {"r²SCAN+rVV10": 4.39, "RPBE": 3.73, "rev-vdW-DF2": 3.83}, "methods_on_the_sign": "they agree", "bonds_cut": {"Al–Al": 9}, "atoms_tried": 1, "largest_move_of_the_rest_Å": 0.04}]}, "the_modified_layer": {"about": "All in r²SCAN+rVV10, as means over each group. For the surface's own atoms, two numbers are the values before and after the modification. Bonds are judged by distance. A back bond joins two of the starting surface's atoms, other than H and terminal groups, and counts as broken once it's 25% longer or another atom has gone into it. ICOHP (more negative for a stronger covalent bond, and not a bond energy) and the bond order ICOBI come from our DFT code's own, still provisional projection, and compare only between bonds of the same elements. Bader's charges are left out where their basins are in doubt. Löwdin's depend on the projection, and show only trends.", "added_atoms": [{"atoms": "6 H, bonded to 2 Al, with at least one of those over 0.6 Å above it", "height_over_those_Å": 0.58, "Bader_charge_e": -0.84, "Löwdin_charge_e": -0.18, "H–Al": {"length_Å": 1.762, "range_Å": [1.65, 1.91], "ICOHP_eV": -3.04, "ICOBI": 0.42}}, {"atoms": "4 H, bonded to 2 Al", "height_over_those_Å": 0.73, "Bader_charge_e": -0.87, "Löwdin_charge_e": -0.14, "H–Al": {"length_Å": 1.755, "range_Å": [1.72, 1.8], "ICOHP_eV": -3.12, "ICOBI": 0.4}}, {"atoms": "2 H, bonded to 1 Al", "height_over_those_Å": 1.58, "Bader_charge_e": -0.72, "Löwdin_charge_e": -0.16, "H–Al": {"length_Å": 1.583, "ICOHP_eV": -5.42, "ICOBI": 0.89}}], "lowest_and_highest_added_atom_over_the_starting_top_Å": [0.57, 4.14], "mean_distance_to_the_nearest_like_added_atom_Å": {"H": 2.4}, "the_surface's_atoms": [{"atoms": "2 Al, bonded to 1 H of the added atoms", "rise_Å": -0.05, "Bader_charge_e": [0.01, 0.16], "change_of_Löwdin_charge_e": 0.01, "back_bonds_an_atom": {"before": 9.0, "kept": 9.0}, "kept_back_bonds": {"to": "Al", "length_Å": [2.833, 2.849], "ICOHP_eV": [-1.97, -1.86], "ICOBI": [0.305, 0.272]}}, {"atoms": "6 Al, bonded to 2 H of the added atoms", "rise_Å": -0.03, "Bader_charge_e": [0.01, 0.87], "change_of_Löwdin_charge_e": 0.16, "back_bonds_an_atom": {"before": 9.0, "kept": 8.0, "broken": 1.0}, "kept_back_bonds": {"to": "Al", "length_Å": [2.835, 2.86], "ICOHP_eV": [-1.94, -1.75], "ICOBI": [0.3, 0.269]}}, {"atoms": "2 lifted Al, bonded to 4 H of the added atoms", "rise_Å": 2.54, "Bader_charge_e": [0.01, 2.29], "change_of_Löwdin_charge_e": 0.63, "back_bonds_an_atom": {"before": 9.0, "kept": 1.5, "broken": 7.5}, "kept_back_bonds": {"to": "Al", "length_Å": [2.82, 3.046], "ICOHP_eV": [-2.21, -0.7], "ICOBI": [0.339, 0.144]}}], "broken_back_bonds_in_the_cell": 15}, "levels_eV": {"work_function_before_and_after": {"r²SCAN+rVV10": [4.19, 4.38], "RPBE": [4.02, 4.27], "rev-vdW-DF2": [4.24, 4.49]}, "its_change": {"r²SCAN+rVV10": 0.19, "RPBE": 0.25, "rev-vdW-DF2": 0.25}}, "other_structures": {"others_that_r²SCAN+rVV10_relaxed_to_within_0.01_to_0.2_eV_a_cell": 6, "some_with_other_sites_or_bonds (which needn't be the next lowest)": [{"r²SCAN+rVV10_energy_above_this_one_eV_a_cell": 1.73, "added_atoms": "12 H bonded to 3 Al, in an fcc hollow. Broken bonds of the surface's own: 0."}, {"r²SCAN+rVV10_energy_above_this_one_eV_a_cell": 2.12, "added_atoms": "6 H bonded to 1 Al; 6 H bonded to 2 Al. Broken bonds of the surface's own: 0."}]}, "structure": {"about": "Relaxed in r²SCAN+rVV10, in Cartesian Å, and without its 36 deepest atoms.", "cell": [[9.77, 0.0, 0.0], [-4.885, 8.461, 0.0], [0.0, 0.0, 29.0]], "added": ["H 5.72 4.25 15.43", "H 2.41 1.47 15.41", "H 6.44 2.93 13.16", "H 4.21 4.22 13.15", "H 1.81 0.07 13.14", "H 6.46 5.53 13.13", "H 1.46 2.62 13.13", "H 3.92 1.55 13.12", "H 2.58 7.29 12.14", "H 7.29 1.27 11.98", "H 4.79 8.39 11.94", "H 2.39 4.35 11.87"], "others": ["Al 5.71 4.23 13.85", "Al 2.42 1.44 13.82", "Al 6.59 2.76 11.32", "Al 1.56 2.93 11.32", "Al -3.30 8.44 11.31", "Al 4.03 4.30 11.28", "Al -3.23 5.66 11.27", "Al 1.58 8.41 11.22", "Al 4.06 1.44 11.22", "Al 4.03 7.06 11.16", "Al -0.81 7.07 11.15", "Al -0.83 4.25 11.13", "Al 0.79 1.40 9.00", "Al 8.12 0.00 8.95", "Al 3.22 2.84 8.93", "Al 8.13 2.79 8.93", "Al 5.70 1.44 8.92", "Al 0.82 7.02 8.92", "Al 3.22 5.62 8.91", "Al 5.69 4.24 8.91", "Al 0.81 4.24 8.90", "Al -4.06 7.07 8.90", "Al 3.26 0.00 8.89", "Al -1.64 5.63 8.87"]}, "run_times": ["r²SCAN+rVV10 relaxation of the starting surface in our DFT code, with other functionals' single points (60 atoms): 284 s on 16 vCPUs (AMD EPYC).", "r²SCAN+rVV10 relaxations of a gas in our DFT code, with other functionals' single points, 5 runs (1 to 4 atoms): 29 to 1,196 s each on 8 vCPUs (AMD EPYC, AMD EPYC 9755).", "relaxations with the treatment undone, on the learned potential PET-MAD-S (1.6): 20 s on 32 vCPUs (Intel Xeon 6975P-C).", "r²SCAN+rVV10 relaxations of the surfaces that products leave behind, in our DFT code, with other functionals' single points, 2 runs (59 to 68 atoms): 225 to 710 s each on 32 vCPUs (Intel Xeon).", "basin hopping on the learned potentials PET-MAD-XS and PET-MAD-S (1.6), 2 runs (72 atoms): 1,335 to 1,778 s each on 16 vCPUs (AMD EPYC).", "random changes to structures, with no calculation: 5 s on 4 vCPUs (AMD EPYC).", "relaxations with a learned potential, and not DFT, 3 runs (72 atoms): 1 to 18 s each on one shared H100.", "r²SCAN+rVV10 relaxations of a coverage's candidates in our DFT code, with other functionals' single points, 2 runs (72 atoms): 418 to 2,242 s each on 32 vCPUs (AMD EPYC 9755, Intel Xeon 6975P-C).", "a look for atoms to remove, on the learned potential PET-MAD-S (1.6): 37 s on 32 vCPUs (AMD EPYC 9755)."]}